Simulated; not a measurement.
{"formula": "La3Ni7Au2", "space_group": "R-3m", "property": "electric field gradients and quadrupole couplings", "method": {"name": "r²SCAN", "program": "our DFT code", "known_error": "These runs use's own PAW data, which differ from the ground state's."}, "notes": ["The gradients are for atoms at rest. Vzz is the tensor's principal value of largest size. A coupling is the size of eQVzz/h, for the isotope's tabulated quadrupole moment Q (Stone, IAEA, INDC(NDS)-0833, 2021). A site's number counts its element's sites in the structure's order.", "Spin–orbit coupling is left out, which can move the gradients at and beside Au. In our tests it moved some heavy elements' by next to nothing, and Bi's in Bi₂Se₃ by over half."], "caution": "Some of these results are doubtful; see the notes after them.", "structure": {"cell": {"a": 5.213, "c": 25.259}, "sites": [["La", "3a", 0, 0, 0], ["La", "6c", 0, 0, 0.1391], ["Ni", "3b", 0, 0, 0.5], ["Ni", "18h", 0.1653, 0.8347, 0.4197], ["Au", "6c", 0, 0, 0.3327]], "relaxed_in": "r²SCAN", "starting_structure": "a calculated one from the Alexandria database"}, "values": {"sites": {"La1": {"Vzz_1e21_V_per_m2": 21.6, "asymmetry": 0.0, "isotope": "139La", "quadrupole_coupling_size_MHz": 108, "highest_NQR_line_MHz": 23.1}, "La2": {"Vzz_1e21_V_per_m2": -0.36, "asymmetry": 0.0, "isotope": "139La", "quadrupole_coupling_size_MHz": 1.8, "highest_NQR_line_MHz": 0.385}, "Ni1": {"Vzz_1e21_V_per_m2": -2.78, "asymmetry": 0.0, "isotope": "61Ni", "quadrupole_coupling_size_MHz": 10.9, "highest_NQR_line_MHz": 5.45}, "Ni2": {"Vzz_1e21_V_per_m2": 3.33, "asymmetry": 0.98, "isotope": "61Ni", "quadrupole_coupling_size_MHz": 13.1, "highest_NQR_line_MHz": 7.5}, "Au": {"Vzz_1e21_V_per_m2": -29.2, "asymmetry": 0.0, "Vzz_axis": "along c", "isotope": "197Au", "quadrupole_coupling_size_MHz": 387, "highest_NQR_line_MHz": 193}}}, "ground_state": {"method": "r²SCAN", "program": "our DFT code", "energy_above_hull_meV_per_atom": 111, "magnetic_order": "none"}, "notes_on_the_results": {"notes": ["By Löwdin's projections in our DFT code, Au's d orbitals hold 9.59 electrons, and dxy + dx²−y² − (dxz + dyz)/2 − dz² is +0.01, with z along the axis of Vzz. These counts move charge from anions to cations, so they compare only between sites with like neighbours, and to about 0.03 electron. A positive imbalance makes Vzz more positive, but uneven p orbitals, which aren't counted, often outweigh it.", "The gradient at Au is less sure than the known error says. Those of linear gold(I) were 11 to 38% too small, and those of square-planar gold(III) up to 1.9 mm/s off, most of all where the measured one is near zero.", "The gradient at Ni1 and Ni2 is less sure than the known error says. In our repeats of gradients over 0.3 × 10²¹ V/m² that passed our other checks, our DFT code's and VASP's sizes differed by over a quarter at 17 of 48 sites of Ni, against 4% of the sites of most other elements.", "At La1, La2, Ni1 and Ni2, a coarser mesh of k-points may change the gradient by up to a quarter, or by 0.04 × 10²¹ V/m² where it is small.", "Where the asymmetry is near 1, Vzz's sign and axis say little."]}, "run_times": {"this_property": ["Our DFT code, r²SCAN single point with electric field gradients (12 atoms, 864 k-points): 56 s on 4 vCPUs (Intel Xeon).", "Our DFT code, r²SCAN single point with electric field gradients on a coarser k-mesh as a check (12 atoms, 500 k-points): 40 s on 4 vCPUs (Intel Xeon).", "Our DFT code, r²SCAN single point (12 atoms, 500 k-points): 86 s on 4 vCPUs (Intel Xeon).", "Together these used 12 vCPU-minutes."]}}